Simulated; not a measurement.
{"material": "amorphous Ti₇₈Ba₂₂ oxide", "family": "optical oxide films and glasses", "design": {"base": "Ti", "second": "Ba", "second_percent": 22, "third": null, "third_percent": 0, "fourth": null, "fourth_percent": 0}, "nominal_atomic_percent": {"Ba": 7.91, "O": 64.03, "Ti": 28.06}, "method": "One cell of this glass, which learned potentials quenched from the melt and DFT then relaxed. One cell's values scatter about the glass's. Springs kept the hot anions from pairing. So fast a quench leaves more disorder than a real glass has, and the composition may really crystallise or unmix. VASP then calculated the cells in r²SCAN+rVV10 at one k-point, without spin. A cell counts as relaxed if no force is over 0.15 eV/Å. A learned potential proposes how the ions follow a strain or a field, and directions in which it slides are pinned. That can leave one cell's modulus a fifth too high. The moduli are Voigt's averages, an upper bound. Neighbours are counted within 1.32 times the cation's usual distance to its three nearest anions, and their means are over the cations. The mean bond length averages each kind of bond's median. The formation energy is from the elements' crystals and molecules, whose runs had their own cutoff and k-meshes, with no correction. The electrons' responses are plain r²SCAN's. The spectrum is of independent electrons on a finer mesh, with the empty bands raised by HSE06's shift. Tauc's line is fitted where α is 30,000 to 200,000 per cm, and no gap is given where it ends well below the cells' lowest transitions. The index is at 633 nm, from ε∞ in a finite field, with that spectrum's dispersion.", "check_against_measurements": {"summary": "Against measurements on dense films and bulk glasses of oxides and oxynitrides, this method's mean error, and its root-mean-square error in a change, were: density 1% low and 5% (45 cases); Young's modulus 18% low and 21% (29 cases); index 1% high and 3% (34 cases); dielectric constant κ 3% low and 37% (76 cases); Tauc gap 13% low and 23% (31 cases, and 1 with no value). Over amorphous materials of all sorts, they were 1% high and 2% for 50 bond lengths, and 1% high and 13% for 53 coordination numbers. No formation energy or thermal conductivity was compared.", "properties": {"density": {"bar": "met", "least_change_taken_as_resolved": "12%"}, "Young's modulus": {"bar": "missed, with an error in a change of 21% (23% among films), against a bar of 11% and 64% for predicting no change", "least_change_taken_as_resolved": "26%"}, "refractive index": {"bar": "missed, with an error in a change of 4.1% among films, against a bar of 3.5% and 19% for predicting no change", "least_change_taken_as_resolved": "7%"}, "dielectric constant κ": {"bar": "missed, with an error in a change of 37% (45% among films), against a bar of 15% and 90% for predicting no change", "least_change_taken_as_resolved": "57%"}, "Tauc gap": {"bar": "missed, with an error in a change of 23%, against a bar of 9% and 39% for predicting no change", "least_change_taken_as_resolved": "26%"}, "mean bond length": {"bar": "missed, with an error in a change of 2.7% among films, against a bar of 2% and 22% for predicting no change", "least_change_taken_as_resolved": "4%"}, "mean coordination number": {"bar": "missed, with an error in a change of 13% (15% among films), against a bar of 10% and 69% for predicting no change", "least_change_taken_as_resolved": "17%"}}}, "atoms_in_the_cell": {"Ba": 8, "O": 64, "Ti": 28}, "density_g_per_cm3": 4.28, "youngs_modulus_gpa": 98.322, "mean_coordination": 6.222, "mean_bond_length_angstrom": 2.209, "formation_energy_ev_per_atom": -3.37, "static_dielectric_constant": 21.538, "refractive_index": 2.179, "tauc_gap_ev": 4.354, "bulk_modulus_gpa": 93.462, "shear_modulus_gpa": 37.112, "electronic_dielectric_constant": 4.512, "hse06_gap_between_levels_at_gamma_ev": 4.439, "failures": [], "structure_from_the_learned_potential": {"cubic_cell_side_angstrom": 11.042, "positions_angstrom": {"Ba": [[2.387, 9.744, 0.301], [7.984, 6.52, 8.02], [0.057, 9.028, 6.37], [8.572, 2.362, 8.538], [6.242, 8.573, 0.59], [8.824, 3.072, 2.383], [4.323, 3.768, 7.682], [1.661, 2.784, 0.552]], "O": [[4.295, 4.808, 1.99], [3.93, 9.751, 2.48], [7.072, 9.939, 5.201], [4.267, 4.14, 10.389], [6.13, 1.874, 9.617], [2.435, 7.359, 2.4], [6.065, 9.545, 8.679], [9.375, 4.836, 4.116], [5.21, 10.917, 10.703], [9.05, 8.612, 3.942], [8.773, 9.247, 7.614], [6.542, 4.509, 8.816], [3.906, 1.056, 8.002], [8.258, 1.241, 10.963], [3.652, 7.022, 7.402], [6.592, 8.884, 3.062], [0.816, 8.268, 9.262], [9.426, 2.531, 5.779], [10.719, 6.986, 3.15], [6.113, 2.863, 5.841], [0.554, 3.847, 6.131], [1.467, 4.705, 3.197], [4.95, 1.305, 1.956], [4.743, 0.762, 4.762], [5.227, 5.581, 5.807], [6.322, 8.032, 6.649], [2.843, 4.845, 5.473], [10.647, 1.202, 1.438], [1.99, 5.357, 0.591], [10.493, 5.062, 1.326], [9.531, 6.837, 10.077], [6.289, 3.016, 0.95], [3.48, 2.76, 3.507], [1.871, 10.689, 7.184], [0.578, 2.276, 3.846], [0.875, 9.558, 2.922], [7.887, 4.656, 6.324], [2.583, 10.475, 4.503], [1.764, 0.732, 10.024], [10.883, 0.193, 4.964], [1.557, 5.779, 8.353], [8.278, 4.316, 10.833], [9.627, 10.622, 2.728], [10.966, 3.851, 9.904], [4.434, 9.877, 6.455], [3.378, 7.153, 10.447], [0.046, 1.516, 7.675], [7.326, 10.886, 1.609], [3.347, 9.083, 8.853], [7.26, 6.548, 4.374], [2.043, 3.043, 8.573], [4.458, 7.715, 4.366], [2.246, 1.919, 5.846], [6.748, 0.56, 7.283], [7.553, 1.029, 4.003], [9.84, 6.603, 5.945], [2.115, 0.73, 2.237], [10.259, 10.288, 10.397], [9.885, 4.627, 7.827], [0.371, 7.926, 0.885], [6.443, 3.832, 3.46], [2.097, 7.682, 5.13], [9.073, 8.891, 0.995], [5.833, 6.048, 0.094]], "Ti": [[9.884, 5.093, 10.701], [3.136, 0.216, 6.042], [9.748, 4.364, 5.926], [5.054, 3.277, 2.475], [0.09, 1.78, 5.839], [1.813, 1.186, 8.379], [6.327, 4.399, 10.536], [2.387, 7.365, 8.965], [0.685, 4.238, 8.156], [3.728, 0.419, 3.086], [6.575, 4.677, 5.133], [5.385, 0.434, 8.863], [7.854, 10.287, 3.404], [9.233, 6.677, 4.315], [9.319, 11.03, 0.743], [7.221, 9.713, 7.091], [10.42, 8.404, 10.526], [3.85, 5.543, 0.34], [10.325, 8.687, 2.464], [0.402, 0.511, 3.103], [3.478, 6.502, 5.6], [4.632, 8.679, 7.686], [1.059, 5.998, 2.052], [2.733, 8.612, 3.611], [2.076, 3.451, 4.453], [6.389, 1.159, 5.418], [6.242, 8.073, 4.658], [6.336, 1.138, 0.493]]}}, "structure_relaxed_by_dft": {"cubic_cell_side_angstrom": 11.034, "positions_angstrom": {"Ba": [[2.394, 9.728, 0.293], [7.986, 6.509, 8.01], [0.07, 9.012, 6.371], [8.553, 2.396, 8.516], [6.257, 8.586, 0.575], [8.802, 3.076, 2.371], [4.318, 3.772, 7.67], [1.653, 2.774, 0.543]], "O": [[4.269, 4.792, 2.001], [3.926, 9.74, 2.477], [7.092, 9.934, 5.213], [4.259, 4.152, 10.385], [6.101, 1.899, 9.606], [2.432, 7.339, 2.403], [6.062, 9.54, 8.681], [9.318, 4.833, 4.109], [5.213, 10.914, 10.687], [9.046, 8.608, 3.937], [8.782, 9.219, 7.627], [6.533, 4.526, 8.813], [3.905, 1.06, 7.984], [8.239, 1.231, 10.91], [3.666, 7.0, 7.406], [6.588, 8.902, 3.066], [0.811, 8.246, 9.263], [9.404, 2.53, 5.766], [10.71, 6.976, 3.145], [6.115, 2.862, 5.835], [0.545, 3.834, 6.105], [1.473, 4.7, 3.21], [4.941, 1.3, 1.953], [4.755, 0.749, 4.761], [5.232, 5.58, 5.783], [6.329, 8.028, 6.653], [2.837, 4.833, 5.503], [10.623, 1.228, 1.438], [1.98, 5.354, 0.587], [10.486, 5.039, 1.338], [9.507, 6.832, 10.076], [6.277, 3.013, 0.95], [3.484, 2.745, 3.53], [1.878, 10.67, 7.178], [0.58, 2.267, 3.85], [0.887, 9.543, 2.915], [7.885, 4.644, 6.335], [2.59, 10.465, 4.504], [1.765, 0.725, 10.008], [10.866, 0.18, 4.947], [1.577, 5.76, 8.35], [8.269, 4.312, 10.833], [9.634, 10.6, 2.714], [10.948, 3.863, 9.894], [4.431, 9.855, 6.451], [3.38, 7.156, 10.453], [0.029, 1.505, 7.661], [7.334, 10.912, 1.614], [3.335, 9.068, 8.842], [7.259, 6.562, 4.386], [2.034, 3.033, 8.564], [4.455, 7.711, 4.359], [2.245, 1.916, 5.856], [6.751, 0.561, 7.283], [7.549, 1.03, 3.997], [9.849, 6.591, 5.932], [2.11, 0.727, 2.24], [10.272, 10.285, 10.402], [9.89, 4.637, 7.804], [0.362, 7.917, 0.886], [6.443, 3.851, 3.442], [2.109, 7.683, 5.138], [9.055, 8.887, 0.988], [5.826, 6.049, 0.107]], "Ti": [[9.871, 5.093, 10.707], [3.14, 0.226, 6.044], [9.746, 4.381, 5.905], [5.041, 3.267, 2.486], [0.053, 1.774, 5.82], [1.797, 1.179, 8.359], [6.308, 4.404, 10.534], [2.394, 7.359, 8.964], [0.685, 4.233, 8.149], [3.728, 0.421, 3.091], [6.585, 4.663, 5.126], [5.385, 0.448, 8.851], [7.853, 10.268, 3.409], [9.231, 6.681, 4.301], [9.312, 0.006, 0.73], [7.228, 9.704, 7.098], [10.4, 8.397, 10.518], [3.844, 5.547, 0.355], [10.325, 8.684, 2.444], [0.398, 0.504, 3.097], [3.48, 6.493, 5.601], [4.638, 8.665, 7.683], [1.064, 5.988, 2.052], [2.739, 8.61, 3.605], [2.07, 3.447, 4.47], [6.402, 1.156, 5.413], [6.237, 8.073, 4.668], [6.335, 1.143, 0.486]]}}, "run_times": ["melt and quench on the learned potential PET-MAD-S 1.6 (with VASP's single points, to correct its pressure), 6 runs (100 atoms): 7,507 to 10,446 s each on 4 vCPUs (AMD EPYC).", "r²SCAN+rVV10 relaxation in VASP, 6 runs (100 atoms): 518 to 2,250 s each on 16 vCPUs (AMD EPYC).", "r²SCAN response to a field in VASP, 4 runs (100 atoms): 1,205 to 2,355 s each on 16 vCPUs (AMD EPYC, Intel Xeon).", "r²SCAN+rVV10 force constants in VASP, 4 runs (100 atoms): 703 to 1,809 s each on 16 vCPUs (AMD EPYC, Intel Xeon).", "r²SCAN+rVV10 elastic constants in VASP, 6 runs (100 atoms): 1,499 to 3,909 s each on 16 vCPUs (AMD EPYC).", "HSE06 levels in VASP, 4 runs (100 atoms): 213 to 497 s each on 16 vCPUs (AMD EPYC, Intel Xeon).", "r²SCAN optical spectrum in VASP, 4 runs (100 atoms): 784 to 1,195 s each on 16 vCPUs (AMD EPYC)."]}